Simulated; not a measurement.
{"formula": "Ba2Au4InBi3", "space_group": "P-4m2", "property": "plasma frequency and Fermi velocity", "method": {"name": "r²SCAN+rVV10", "program": "The DFT code and BoltzTraP2 26.3.1", "known_error": "In our tests on 28 metals, its plasma frequencies missed the measured ones by 13% in the median and were mostly too high, most of all in the magnets Fe and FeSn, at 1.7 and 2.6 times the measured."}, "notes": ["BoltzTraP2 interpolated the bands from 8892 irreducible k-points. The sums over the Fermi surface are at 300 K, without spin–orbit coupling. The plasma frequency is Drude's, unscreened. All electrons are taken to have one mean free path λ, which isn't calculated. Correlations that make electrons heavier are left out."], "values": {"plasma_frequency_eV": 3.61, "rms_fermi_velocity_1e5_m_per_s": 6.23, "resistivity_times_mean_free_path_1e-16_ohm_m2": 24.6, "lowest_plasma_frequency_eV": 2.07, "highest_plasma_frequency_eV": 4.17, "resistivity_times_mean_free_path_along_best_axis_1e-16_ohm_m2": 18.8, "resistivity_times_mean_free_path_along_worst_axis_1e-16_ohm_m2": 64.5}, "structure": {"cell": {"a": 4.951, "c": 11.356}, "sites": [["Ba", "2g", 0, 0.5, 0.2371], ["Au", "1a", 0, 0, 0], ["Au", "1b", 0.5, 0.5, 0], ["Au", "2g", 0, 0.5, 0.6248], ["In", "1c", 0.5, 0.5, 0.5], ["Bi", "1d", 0, 0, 0.5], ["Bi", "2g", 0, 0.5, 0.8701]], "relaxed_in": "r²SCAN+rVV10", "starting_structure": "a calculated one from the Alexandria database"}, "ground_state": {"method": "r²SCAN+rVV10", "program": "dft", "energy_above_hull_meV_per_atom": 42, "magnetic_order": "none"}, "notes_on_the_results": {"notes": ["The plasma frequency is 4.17 eV in the ab plane and 2.07 along c, with a root mean square of 3.61. On their own k-mesh, these sums have 0.36 states per eV and atom at the Fermi level.", "The resistivity times λ is 18.8 × 10⁻¹⁶ Ω m² in the ab plane and 64.5 along c, with a harmonic mean of 24.6."]}, "run_times": {"this_property": ["r²SCAN+rVV10 single point with band energies, 21 runs (10 atoms, 192 k-points): from 11 s (bands at 40 k-points) to 95 s (bands at 1,271 k-points) on 16 vCPUs (AMD EPYC), summing to 19 min.", "BoltzTraP2, band interpolation and Boltzmann transport, 5 runs (10 atoms, 4 bands): from 4 s (40 irreducible k-points) to 17 s (1,260 irreducible k-points) on 4 vCPUs (AMD EPYC), summing to 36 s.", "BoltzTraP2, band interpolation and Boltzmann transport, 2 runs (10 atoms, 4 bands): 46 s (3,230 irreducible k-points) and 5.8 min (8,892 irreducible k-points) on 32 vCPUs (Intel Xeon).", "Together these used 8.7 vCPU-hours."]}}